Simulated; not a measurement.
{"formula": "V2Co3Ni", "space_group": "Cmmm", "property": "magnetic ground state among collinear orders", "method": {"name": "r²SCAN", "program": "dft", "known_error": "On metals of V to Ni other than oxides and halides in our tests, it told rightly whether a magnet has a net moment or is an antiferromagnet in 82 of 96, made strong magnets' net moments 14% too large on average, and gave moments to 13 of 22 that have no magnetic order. Its competing phases and elements may have used any of our builds. Put on one zero, their energies agreed within 0.13 meV per atom in nine of ten, but about one magnetic run in fifty ended in another state."}, "notes": ["The moments are spins alone, and a site's is that within a sphere whose radius is about 0.4 of its atom's shortest bond.", "A label such as Co1 counts that element's sites, in the structure's order.", "r²SCAN puts the magnetic metals Cr, Fe and Co too low in energy beside many of their compounds, so one that has been made can seem unstable, most of all where that element is among its competing phases.", "Plain r²SCAN's moments in the antiferromagnetic metals that we tested were about right where the measured ones are large, but 1 to 2 μB too high where those are about 2 μB or less. Plain r²SCAN also gives moments, small or large, to many metals that have no magnetic order."], "caution": "Some of these results are doubtful; see the notes after them.", "structure": {"cell": {"a": 3.634, "b": 10.997, "c": 3.339}, "sites": [["V", "4i", 0, 0.3416, 0], ["Co", "2c", 0.5, 0, 0.5], ["Co", "4j", 0, 0.1649, 0.5], ["Ni", "2a", 0, 0, 0]], "relaxed_in": "r²SCAN", "starting_structure": "a calculated one from the Alexandria database"}, "values": {"magnetic_order": "antiferromagnetic", "kind_of_order_is_decided_in_this_method": true, "net_moment_μB_per_formula_unit": 0.0, "site_moments_μB": {"Co1": [0.64, -0.64], "Co2": [1.23, -1.23]}, "list_of_orders": [{"order": "the ground state's order (spins opposed in half of the Co1–Co2 pairs at 2.57 Å, half of the Co2–Co2 pairs at 2.61 Å and all of the Co1–Co1 pairs at 3.34 Å)", "energy_meV_per_magnetic_atom": -28}, {"order": "spins opposed in none of the Co1–Co2 pairs at 2.57 Å, all of the Co2–Co2 pairs at 2.61 Å and all of the Co1–Co1 pairs at 3.34 Å", "energy_meV_per_magnetic_atom": -19.9}, {"order": "spins opposed in half of the Co1–Co2 pairs at 2.57 Å, all of the Co2–Co2 pairs at 2.61 Å and none of the Co1–Co1 pairs at 3.34 Å", "energy_meV_per_magnetic_atom": -11.4}, {"order": "parallel spins (0.5 to 0.8 μB on Co)", "energy_meV_per_magnetic_atom": 0}]}, "ground_state": {"method": "r²SCAN", "program": "dft", "energy_above_hull_meV_per_atom": 89}, "notes_on_the_results": {"notes": ["By their coarse meshes of k-points, the list's energies can be several meV off.", "Spins are opposed in half of the Co1–Co2 pairs at 2.57 Å and in half of the Co2–Co2 pairs at 2.61 Å.", "This is the lowest state found from 23 collinear starts. The list's distances and energies, per Co, are from rougher runs with fewer k-points, on one structure close to the final one. With the two compared states relaxed and with the full k-points, this state lies 23 meV per Co below parallel spins. The list leaves out further states, from −7.5 up."]}}